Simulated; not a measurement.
{"formula": "EuTa6O16", "space_group": "Amm2", "property": "band gap", "method": {"name": "HSE06, without phonons or spin–orbit coupling", "program": "our DFT code", "known_error": "In our tests on three rock-salt chalcogenides of divalent europium, HSE06's gap was 1 to 1.5 eV narrower than the measured one, and we have no test on its other compounds."}, "notes": ["The least direct gap is taken within one spin.", "With divalent europium this gap depends on the code: VASP's is usually about 0.3 eV narrower than our DFT code's.", "HSE06 with spin–orbit coupling isn't set up here for magnets.", "Spin–orbit coupling, which is left out, may change this gap.", "Coordinates of k are in the reciprocal axes of the conventional cell.", "The remaining notes are on the crystal's structure and ground state.", "r²SCAN can make the volume of a compound of divalent Eu 5% too small.", "r²SCAN can choose the wrong magnetic order in a metal."], "caution": "The crystal's structure or ground state is in some doubt; see the notes after the results.", "values": {"band_gap_eV": 1.01, "gap_type": "between opposite spins", "valence_top_at": "zone-boundary point k = (0, 0, 1)", "conduction_bottom_at": "zone-boundary point k = (0, 0.5, 0.5)", "least_direct_gap_eV": 1.03, "least_direct_gap_at": "zone-boundary point k = (0, 0.5, 0.5)", "band_gap_with_spin_orbit_eV": null}, "structure": {"cell": {"a": 3.868, "b": 10.317, "c": 14.783}, "sites": [["Eu", "2a", 0, 0, 0.0001], ["Ta", "2b", 0.5, 0, 0.1888], ["Ta", "2b", 0.5, 0, 0.4045], ["Ta", "4e", 0.5, 0.1839, 0.8392], ["Ta", "4e", 0.5, 0.1849, 0.5861], ["O", "2a", 0, 0, 0.1764], ["O", "2a", 0, 0, 0.3991], ["O", "2b", 0.5, 0, 0.5436], ["O", "2b", 0.5, 0, 0.8888], ["O", "4d", 0, 0.1708, 0.8611], ["O", "4d", 0, 0.1906, 0.5856], ["O", "4e", 0.5, 0.1244, 0.2894], ["O", "4e", 0.5, 0.1258, 0.084], ["O", "4e", 0.5, 0.1475, 0.7149], ["O", "4e", 0.5, 0.1921, 0.4463]], "relaxed_in": "r²SCAN", "starting_structure": "a guess, made by putting other elements into another crystal's structure, and relaxing or resizing it with learned potentials"}, "ground_state": {"method": "r²SCAN", "program": "our DFT code", "energy_above_hull_meV_per_atom": 14, "band_gap_eV": 0.0, "band_gap_with_spin_orbit_eV": 0.0, "magnetic_order": "ferromagnetic", "kind_of_order_is_decided_in_this_method": false}, "notes_on_the_results": {"notes": ["The valence top is in the majority spin, and the conduction bottom in the other.", "The structure was relaxed as a metal's, since r²SCAN leaves it no gap.", "The remaining notes are on the crystal's structure and ground state.", "The magnetic order is undecided, since the lowest states are too close to rank with confidence.", "r²SCAN puts europium's filled 4f states too high, which often closes a gap, and then makes its magnetic order unreliable. In that functional the crystal's electrons nearly fill whole bands, so the real one may well be a semiconductor.", "Spin–orbit coupling takes the ground state's density of states at the Fermi level from 0.19 to 0.45 per eV per atom."]}, "run_times": {"this_property": ["Our DFT code, HSE06 single point with band energies (23 atoms, 63 k-points, bands at 6 k-points, spin-polarised): 2.8 min on 16 vCPUs (Intel Xeon)."]}}